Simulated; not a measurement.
{"series": "The size of Sb on a site in metals", "what_changes": "the host", "about": "These values are gathered from the members' own records, and the series may have further members that aren't given here. A pair of members is compared in the methods that have both. The methods disagree on it if two put it in opposite orders, each by more than any stated margin, and it's otherwise too close to tell if one is within that margin. Signs are counted likewise. A percentage is null where the mean size is within the margin. Agreement between methods doesn't show that they're right.", "quantities": [{"quantity": "the relaxation volume, in Å³", "methods_and_checks": ["Plane-wave PAW DFT, from supercells' stresses, with each method on its own lattice. On about 4×4×4 k-points the main method (PBEsol, or RPBE in Fe, Co and Ni) missed 63 measured volumes of solutes and vacancies in elemental metals by just over 25% of their mean size on average, with every clear sign right, which narrowly fails a mark that was set beforehand. It was worst in iron and for both vacancies that were checked, whose contractions came out about twice the measured ones. No compound was checked. The series' departures from straight lines depend on the k-mesh, and are unsure."], "members": [{"member": "bcc Fe", "RPBE": 11.7, "PBEsol": 9.0}, {"member": "bcc Mo", "PBEsol": 3.6, "r²SCAN": 3.7, "RPBE": 4.1}, {"member": "bcc Nb", "PBEsol": 2.4, "r²SCAN": 2.5, "RPBE": 2.6}, {"member": "bcc Ta", "PBEsol": 2.8, "r²SCAN": 2.7, "RPBE": 2.9}, {"member": "bcc W", "PBEsol": 3.4, "r²SCAN": 3.5, "RPBE": 3.8}, {"member": "fcc Ag", "note": "In this host even 6×6×6 k-points leave a solute's relaxation volume somewhat uncertain.", "PBEsol": 7.9, "r²SCAN": 8.0, "RPBE": 7.5}, {"member": "fcc Al", "PBEsol": 12.4, "r²SCAN": 12.1, "RPBE": 13.6}, {"member": "fcc Au", "PBEsol": 7.1, "r²SCAN": 7.0, "RPBE": 7.4}, {"member": "fcc Co", "RPBE": 8.5, "PBEsol": 7.6}, {"member": "fcc Cu", "PBEsol": 11.1, "r²SCAN": 11.6, "RPBE": 12.2}, {"member": "fcc Ir", "PBEsol": 5.0, "r²SCAN": 5.0, "RPBE": 5.5}, {"member": "fcc Ni", "RPBE": 8.9, "PBEsol": 8.2}, {"member": "fcc Pt", "PBEsol": 4.6, "RPBE": 5.0}, {"member": "fcc Rh", "PBEsol": 5.4, "r²SCAN": 5.5, "RPBE": 5.8}, {"member": "hcp Co", "RPBE": 8.8, "PBEsol": 7.6}, {"member": "hcp Ru", "PBEsol": 5.7, "r²SCAN": 5.9, "RPBE": 6.2}, {"member": "hcp Ti", "PBEsol": 2.9, "r²SCAN": 2.6, "RPBE": 2.8}], "agreement": {"margin": 0.7, "PBEsol against RPBE": {"on_each_member's_sign": {"agree": 17, "disagree": 0}, "on_each_pair's_order": {"agree": 115, "disagree": 0, "too_close_to_tell": 21}, "mean_difference": -0.624, "mean_absolute_difference_as_percent_of_the_mean_size": 9.9, "mean_absolute_difference_in_changes_between_members_as_percent_of_their_mean_size": 18.2}, "r²SCAN against RPBE": {"on_each_member's_sign": {"agree": 12, "disagree": 0}, "on_each_pair's_order": {"agree": 57, "disagree": 0, "too_close_to_tell": 9}, "mean_difference": -0.358, "mean_absolute_difference_as_percent_of_the_mean_size": 7.1, "mean_absolute_difference_in_changes_between_members_as_percent_of_their_mean_size": 11.4}}}]}